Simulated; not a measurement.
{"formula": "Y2RhAu", "space_group": "P4/mmm", "property": "plasma frequency and Fermi velocity", "method": {"name": "r²SCAN", "program": "The DFT code and BoltzTraP2 26.3.1", "known_error": "In our tests on 28 metals, its plasma frequencies missed the measured ones by 13% in the median and were mostly too high, most of all in the magnets Fe and FeSn, at 1.7 and 2.6 times the measured."}, "notes": ["BoltzTraP2 interpolated the bands from 525 irreducible k-points. The sums over the Fermi surface are at 300 K, without spin–orbit coupling. The plasma frequency is Drude's, unscreened. All electrons are taken to have one mean free path λ, which isn't calculated. Correlations that make electrons heavier are left out."], "structure": {"cell": {"a": 3.481, "c": 7.103}, "sites": [["Y", "2g", 0, 0, 0.2368], ["Rh", "1c", 0.5, 0.5, 0], ["Au", "1d", 0.5, 0.5, 0.5]], "relaxed_in": "r²SCAN", "starting_structure": "a calculated one from the Alexandria database"}, "values": {"plasma_frequency_eV": 6.04, "rms_fermi_velocity_1e5_m_per_s": 7.59, "resistivity_times_mean_free_path_1e-16_ohm_m2": 10.5, "lowest_plasma_frequency_eV": 6.01, "highest_plasma_frequency_eV": 6.05, "resistivity_times_mean_free_path_along_best_axis_1e-16_ohm_m2": 10.3, "resistivity_times_mean_free_path_along_worst_axis_1e-16_ohm_m2": 11.0}, "ground_state": {"method": "r²SCAN", "program": "dft", "energy_above_hull_meV_per_atom": 28, "magnetic_order": "none"}, "notes_on_the_results": {"notes": ["The plasma frequency is 6.05 eV in the ab plane and 6.01 along c, with a root mean square of 6.04. On their own k-mesh, these sums have 0.52 states per eV and atom at the Fermi level.", "The resistivity times λ is 10.3 × 10⁻¹⁶ Ω m² in the ab plane and 11.0 along c, with a harmonic mean of 10.5."]}, "run_times": {"this_property": ["r²SCAN single point with band energies, 5 runs (4 atoms, 512 k-points): from 8 s (bands at 105 k-points) to 11 s (bands at 525 k-points) on 4 vCPUs (AMD EPYC), summing to 46 s.", "BoltzTraP2, band interpolation and Boltzmann transport, 3 runs (4 atoms, 4 bands): from 12 s (525 irreducible k-points) to 14 s (228 irreducible k-points) on 4 vCPUs (AMD EPYC), summing to 40 s.", "Together these used 5.7 vCPU-minutes."]}}